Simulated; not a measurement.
{"formula": "Y2ScIn", "space_group": "P4/mmm", "property": "plasma frequency and Fermi velocity", "method": {"name": "r²SCAN", "program": "The DFT code and BoltzTraP2 26.3.1", "known_error": "In our tests on 28 metals, its plasma frequencies missed the measured ones by 13% in the median and were mostly too high, most of all in the magnets Fe and FeSn, at 1.7 and 2.6 times the measured."}, "notes": ["BoltzTraP2 interpolated the bands from 448 irreducible k-points. The sums over the Fermi surface are at 300 K, without spin–orbit coupling. The plasma frequency is Drude's, unscreened. All electrons are taken to have one mean free path λ, which isn't calculated. Correlations that make electrons heavier are left out.", "These are the figures of the magnetic order that is given, and can change much with that order.", "The remaining notes are on the crystal's structure and ground state.", "r²SCAN can give a metal moments that are too large, or that the real one lacks, and can choose the wrong order."], "caution": "The crystal's structure or ground state is in some doubt; see the notes after the results.", "structure": {"cell": {"a": 4.811, "c": 4.688}, "sites": [["Y", "2e", 0, 0.5, 0.5], ["Sc", "1a", 0, 0, 0], ["In", "1c", 0.5, 0.5, 0]], "relaxed_in": "r²SCAN", "starting_structure": "a calculated one from the Alexandria database"}, "values": {"plasma_frequency_eV": 2.63, "rms_fermi_velocity_1e5_m_per_s": 2.98, "resistivity_times_mean_free_path_1e-16_ohm_m2": 24.6, "lowest_plasma_frequency_eV": 2.57, "highest_plasma_frequency_eV": 2.74, "resistivity_times_mean_free_path_along_best_axis_1e-16_ohm_m2": 22.5, "resistivity_times_mean_free_path_along_worst_axis_1e-16_ohm_m2": 25.8, "spin_polarisation_of_current_percent": 25}, "ground_state": {"method": "r²SCAN", "program": "dft", "energy_above_hull_meV_per_atom": 42, "magnetic_order": "ferromagnetic", "kind_of_order_is_decided_in_this_method": false}, "notes_on_the_results": {"notes": ["The plasma frequency is 2.57 eV in the ab plane and 2.74 along c, with a root mean square of 2.63.", "The resistivity times λ is 25.8 × 10⁻¹⁶ Ω m² in the ab plane and 22.5 along c, with a harmonic mean of 24.6.", "The mean plasma frequency is 2.08 eV for the majority spin and 1.60 eV for the minority spin, which add in squares. In these sums the two spins have 0.69 and 0.12 states per eV and atom, with root-mean-square velocities of 2.56 and 4.73 × 10⁵ m/s. With one relaxation time, the current's spin polarisation is 25%, in favour of the majority spin.", "The remaining notes are on the crystal's structure and ground state.", "The magnetic order is undecided, since the lowest states are too close to rank with confidence."]}, "run_times": {"this_property": ["r²SCAN single point with band energies, 5 runs (4 atoms, 1,936 k-points, spin-polarised): from 12 s (bands at 320 k-points) to 16 s (bands at 448 k-points) on 16 vCPUs (AMD EPYC), summing to 69 s.", "BoltzTraP2, band interpolation and Boltzmann transport, 3 runs (4 atoms, 8 bands): from 3 s (75 irreducible k-points) to 5 s (448 irreducible k-points) on 4 vCPUs (AMD EPYC), summing to 12 s.", "Together these used 19 vCPU-minutes."]}}